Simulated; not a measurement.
{"formula": "HfPd7P2", "space_group": "I4/mmm", "property": "plasma frequency and Fermi velocity", "method": {"name": "r²SCAN", "program": "The DFT code and BoltzTraP2 26.3.1", "known_error": "In our tests on 28 metals, its plasma frequencies missed the measured ones by 13% in the median and were mostly too high, most of all in the magnets Fe and FeSn, at 1.7 and 2.6 times the measured."}, "notes": ["BoltzTraP2 interpolated the bands from 2208 irreducible k-points. The sums over the Fermi surface are at 300 K, without spin–orbit coupling. The plasma frequency is Drude's, unscreened. All electrons are taken to have one mean free path λ, which isn't calculated. Correlations that make electrons heavier are left out."], "values": {"plasma_frequency_eV": 3.81, "rms_fermi_velocity_1e5_m_per_s": 4.89, "resistivity_times_mean_free_path_1e-16_ohm_m2": 17.6, "lowest_plasma_frequency_eV": 2.87, "highest_plasma_frequency_eV": 4.2, "resistivity_times_mean_free_path_along_best_axis_1e-16_ohm_m2": 14.1, "resistivity_times_mean_free_path_along_worst_axis_1e-16_ohm_m2": 34.5}, "structure": {"cell": {"a": 4.001, "c": 19.327}, "sites": [["Hf", "2a", 0, 0, 0], ["Pd", "2b", 0, 0, 0.5], ["Pd", "4d", 0, 0.5, 0.25], ["Pd", "8g", 0, 0.5, 0.1035], ["P", "4e", 0, 0, 0.3242]], "relaxed_in": "r²SCAN", "starting_structure": "a calculated one from the Alexandria database"}, "ground_state": {"method": "r²SCAN", "program": "dft", "energy_above_hull_meV_per_atom": 16, "magnetic_order": "none"}, "notes_on_the_results": {"notes": ["The plasma frequency is 4.20 eV in the ab plane and 2.87 along c, with a root mean square of 3.81. On their own k-mesh, these sums have 0.36 states per eV and atom at the Fermi level.", "The resistivity times λ is 14.1 × 10⁻¹⁶ Ω m² in the ab plane and 34.5 along c, with a harmonic mean of 17.6."]}, "run_times": {"this_property": ["r²SCAN single point with band energies (10 atoms, 288 k-points, bands at 60 k-points): 20 s on 4 vCPUs (AMD EPYC).", "r²SCAN single point with band energies, 9 runs (10 atoms, 288 k-points): from 11 s (bands at 157 k-points) to 35 s (bands at 1,104 k-points) on 16 vCPUs (AMD EPYC), summing to 3.2 min.", "BoltzTraP2, band interpolation and Boltzmann transport, 5 runs (10 atoms, 5 bands): from 5 s (60 irreducible k-points) to 42 s (2,208 irreducible k-points) on 4 vCPUs (AMD EPYC), summing to 70 s.", "Together these used 58 vCPU-minutes."]}}